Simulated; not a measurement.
{"formula": "Cd3BeO4", "space_group": "Pmn2_1", "property": "second-order optical susceptibility", "method": {"name": "r²SCAN perturbation theory to third order, for the electrons at low frequency with the ions held", "program": "The DFT code, with our own scripts for the figures over directions", "known_error": "In our tests on CdTe, ZnGeP₂, GaAs and ZnO, whose gaps in r²SCAN are under 1.5 eV, the largest entries were 1.2, 1.2, 1.35 and 3.2 times those measured with infrared light (ZnO's by Zu et al., arXiv:2304.14532), and a smaller entry was far rougher."}, "notes": ["The response has local fields but no excitons, and keeps r²SCAN's own gap, which is about 0.9 eV on its k-mesh, though a mesh can miss the band edges.", "d is half of χ⁽²⁾, in Voigt's notation with x, y and z along a, b and c. Symmetry, and Kleinman's at low frequency, gives the entries that aren't listed, and all change sign in the inverted crystal.", "A powder's d is Kurtz and Perry's root mean square over orientations, which ignores phase matching. The largest d is a size, without its sign.", "Miller's ratio is the powder's d over the cube of the mean linear susceptibility.", "The remaining notes are on the crystal's structure and ground state.", "The gap of an oxide of Zn, Cd, In or tetravalent Sn in r²SCAN is often half the real one."], "values": {"powder_d_pm_per_V": 16.4, "largest_d_with_pump_and_harmonic_polarised_alike_pm_per_V": 24.9, "light_polarised_for_that_d": "along c", "d_pm_per_V": {"d33": 24.9, "d31": -18.2, "d32": -14.3}, "refractive_indices_for_light_polarised": {"along a": 2.226, "along b": 2.218, "along c": 2.224}, "miller_ratio_pm_per_V": 0.268}, "structure": {"cell": {"a": 6.666, "b": 5.839, "c": 5.415}, "sites": [["Cd", "2a", 0, 0.1474, 0], ["Cd", "4b", 0.2449, 0.3259, 0.4961], ["Be", "2a", 0, 0.8228, 0.4931], ["O", "2a", 0, 0.0914, 0.5959], ["O", "2a", 0, 0.818, 0.1909], ["O", "4b", 0.2081, 0.6884, 0.5922]], "relaxed_in": "r²SCAN", "starting_structure": "a calculated one from the Alexandria database"}, "ground_state": {"method": "r²SCAN", "program": "dft", "energy_above_hull_meV_per_atom": 107, "magnetic_order": "none"}, "run_times": {"this_property": ["r²SCAN DFPT Raman tensors and χ⁽²⁾ with their ground state (16 atoms, 80 k-points, 720-point k-mesh for the density and further k-points of its own for the field's response): 31 min on 16 vCPUs (AMD EPYC)."]}}